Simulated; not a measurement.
{"formula": "CsMgAsO4·6H2O", "space_group": "F-43m", "property": "piezoelectric response", "method": {"name": "r²SCAN, from the Berry phases and stresses of strained cells, the Born charges and the vibrations at Γ, at 0 K", "program": "dft", "known_error": "In our tests of r²SCAN on three crystals like wurtzite, d₃₃ was 2 to 20% from the measured one, and a soft crystal's coefficients, or those whose electrons' and atoms' parts largely cancel, can be much further off."}, "notes": ["The remaining notes are on the crystal's structure and ground state.", "The gap in r²SCAN is typically 20 to 30% too narrow, by our tests."], "caution": "Some of these results are doubtful; see the notes after them.", "structure": {"cell": {"a": 10.169}, "sites": [["Cs", "4a", 0, 0, 0], ["Mg", "4c", 0.25, 0.25, 0.25], ["H", "48h", 0.1938, 0.1938, 0.5102], ["As", "4b", 0.5, 0.5, 0.5], ["O", "16e", 0.5961, 0.5961, 0.5961], ["O", "24g", 0.0462, 0.25, 0.25]], "relaxed_in": "r²SCAN", "starting_structure": "a measured one from the Crystallography Open Database"}, "values": {"largest_longitudinal_e_C_per_m2": null, "largest_longitudinal_d_pC_per_N": null, "largest_shear_d_pC_per_N": null, "size_of_hydrostatic_d_pC_per_N": null, "largest_longitudinal_g_mV_m_per_N": null, "largest_thickness_coupling_k2_percent": null, "largest_shear_thickness_coupling_k2_percent": null, "largest_clamped_film_e31f_C_per_m2": null, "largest_harvesting_figure_GPa": null, "e_C_per_m2": null, "d_pC_per_N": null}, "ground_state": {"method": "r²SCAN", "program": "dft", "energy_above_hull_meV_per_atom": 0, "magnetic_order": "none"}, "notes_on_the_results": {"notes": ["No reliable coefficients were found. A vibration at Γ is imaginary, at 43i cm⁻¹, so in r²SCAN the crystal would distort, unless zero-point motion or heat holds it. The response to a strain is given only at a minimum. That vibration's kinetic energy is 97% O. Moving the atoms along the vibration at 43i cm⁻¹ would lower the space group to I-4, R3 or Cm, or further, depending on how its components are combined."]}, "run_times": {"this_property": ["r²SCAN DFPT Γ-point phonons, permittivity and Born charges with their ground state (25 atoms, 4×4×4 k-mesh, further k-points of its own for the field's response): 42 s on 16 vCPUs (Intel Xeon)."]}}